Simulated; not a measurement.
{"formula": "Cs3KBr4", "space_group": "Cmmm", "property": "effective masses", "method": {"name": "r²SCAN+rVV10 without spin–orbit coupling or phonons, as the bare bands' conductivity masses, averaged over each edge's carriers at 300 K", "program": "The DFT code and BoltzTraP2 26.3.1", "known_error": "In our tests against HSE06 with spin–orbit coupling, r²SCAN's mean masses were 8% off for the electrons of 12 semiconductors and 13% off for the holes of nine, which were mostly too light."}, "notes": ["A carrier's mass is the harmonic mean over directions.", "The distance to the next band is the least at one k-point, among the states within 0.1 eV of the edge.", "Coordinates of k are in the reciprocal axes of the conventional cell.", "The remaining notes are on the crystal's structure and ground state.", "The gap of a halide in r²SCAN+rVV10 is typically 25 to 35% too narrow, by our tests."], "values": {"electron_mass_mₑ": 0.39, "electron_density_of_states_mass_mₑ": 0.39, "effective_density_of_conduction_states_at_300_K_per_cm3": 6e+18, "conduction_bottom_at": "Γ", "distance_to_the_next_conduction_band_eV": 0.53, "hole_mass_mₑ": 2.7, "hole_masses_by_direction_mₑ": {"along b": 2.3, "along a": 2.9, "along c": 3.0}, "hole_density_of_states_mass_mₑ": 14, "effective_density_of_valence_states_at_300_K_per_cm3": 1.3e+21, "valence_top_at": "zone-boundary point k = (0, 1, 0.5)", "distance_to_the_next_valence_band_eV": 0.0}, "structure": {"cell": {"a": 10.029, "b": 14.131, "c": 4.98}, "sites": [["Cs", "2a", 0, 0, 0], ["Cs", "4f", 0.25, 0.25, 0.5], ["K", "2b", 0.5, 0, 0], ["Br", "4h", 0.2682, 0, 0.5], ["Br", "4i", 0, 0.2603, 0]], "relaxed_in": "r²SCAN+rVV10", "starting_structure": "a calculated one from the Alexandria database"}, "ground_state": {"method": "r²SCAN+rVV10", "program": "dft", "energy_above_hull_meV_per_atom": 46, "magnetic_order": "none"}, "notes_on_the_results": {"notes": ["The valence band comes within 0.02 eV of its top at Γ too."]}, "run_times": {"this_property": ["r²SCAN+rVV10 single point with band energies (8 atoms, 32 k-points, bands at 33 k-points): 17 s on 4 vCPUs (Intel Xeon).", "r²SCAN+rVV10 single point with band energies, 5 runs (8 atoms, 32 k-points): from 10 s (bands at 255 k-points) to 17 s (bands at 197 k-points) on 16 vCPUs (Intel Xeon), summing to 67 s.", "BoltzTraP2, band interpolation and Boltzmann transport (8 atoms, 11 bands, 710 irreducible k-points): 17 s on 4 vCPUs (AMD EPYC).", "Together these used 20 vCPU-minutes."]}}